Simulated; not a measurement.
{"formula": "Ce2Zn6Ge3", "space_group": "P-62m", "property": "pair of antisites", "of": {"defect": "Ge and Zn on each other's sites", "charge": 0}, "method": {"name": "r²SCAN supercell, relaxed in a fixed cell", "program": "dft", "known_error": "It wasn't checked against measurement; in our tests larger cells changed it by up to 0.52 eV, and may change it by more where the two atoms aren't neighbours or leave their sites."}, "notes": ["Two nearby atoms of unlike elements, from among Ce, Ge and Zn, were exchanged in an antiferromagnetic supercell of 88 atoms that repeats every 11.2 Å, and all atoms were relaxed in the fixed cell.", "An element's sites are numbered in the order in which the structure lists them.", "The remaining notes are on the crystal's structure and ground state.", "r²SCAN leaves the 4f electron of trivalent Ce at the Fermi level, which can make an insulator a metal. A partly filled 4f shell has several states in r²SCAN, and a calculation can end in one that is up to 0.1 eV per atom above the lowest.", "r²SCAN can give a metal moments that are too large, or that the real one lacks, and can choose the wrong order."], "caution": "Some of these results are doubtful; see the notes after them.", "structure": {"cell": {"a": 7.628, "c": 4.102}, "sites": [["Ce", "2c", "1/3", "2/3", 0], ["Zn", "3f", 0.1884, 0, 0], ["Zn", "3g", 0.7127, 0, 0.5], ["Ge", "3g", 0.3802, 0, 0.5]], "relaxed_in": "r²SCAN", "starting_structure": "a measured one from the Crystallography Open Database"}, "values": {"energy_to_exchange_two_nearby_atoms_eV": 0.87}, "ground_state": {"method": "r²SCAN", "program": "dft", "energy_above_hull_meV_per_atom": 0, "magnetic_order": "antiferromagnetic", "kind_of_order_is_decided_in_this_method": false}, "notes_on_the_results": {"notes": ["Those differ slightly, which adds to the error of any difference between the runs, and can by itself fail a check.", "The cheapest pair that stays exchanged is Ge–Zn1 (2.52 Å), whose exchange takes 0.87 eV.", "The mean distance to the atoms that were nearest to each site goes from 2.56 to 2.50 Å with Zn on Ge's site (1 Ge and 4 Zn) and from 2.50 to 2.53 Å with Ge on Zn1's site (3 Zn and 1 Ge).", "A learned potential (PET-OMat) gave DFT its first guesses, and found no other low minimum by pushing the atoms around this pair, leaving aside any in which it goes back. Also relaxed: another Ge–Zn1 (2.52 Å), 0.01 eV higher; Ge–Zn2 (2.54 Å), 0.36 eV higher; Ge–Zn2 (2.62 Å), 0.39 eV higher; another Ge–Zn2 (2.62 Å), 0.40 eV higher; a third Ge–Zn2 (2.62 Å), 0.41 eV higher; Ge–Zn1 (4.34 Å), 0.46 eV higher; another Ge–Zn1 (4.34 Å), 0.49 eV higher; Ge–Zn1 (4.68 Å), 0.51 eV higher; Ge–Zn1 (4.66 Å), 0.52 eV higher; Ce–Zn1 (4.62 Å) from a pushed guess, 3.37 eV higher; Ce–Zn1 (4.64 Å) from a pushed guess, 3.38 eV higher; Ce–Zn2 (5.34 Å), 3.64 eV higher; and 2 more. Part of that comparison is only on the relaxation's coarser k-points. The calculation didn't finish for Ge–Zn2 (2.53 Å), Ce–Zn1 (3.24 Å), Ce–Zn1 (3.23 Å), a second starting structure for Ce–Zn1 (4.64 Å) and a second starting structure for Ce–Zn1 (4.62 Å), which might be lower. Ce–Zn2 (3.42 Å) and Ce–Zn2 (3.41 Å) don't count, since on relaxing one of the two atoms goes back to its own site. Further pairs were relaxed only with that potential, which puts Ce–Zn2 (3.43 Å), Ce–Ge (3.14 Å), another Ce–Ge (3.14 Å) and Ce–Zn1 (4.63 Å) higher, though it can misrank them.", "The remaining notes are on the crystal's structure and ground state.", "The magnetic order is undecided, since the states that were compared may fill their orbitals differently.", "In its magnetic order, a distortion strains the crystal by up to 0.2%, which is averaged out in the structure that is given."]}, "run_times": {"this_property": ["The learned potential PET-OMat, relaxations of a supercell with an antisite pair, 2 runs (88 atoms): 2.2 min (18 defect positions) and 2.2 min (6 defect positions) on 16 vCPUs (AMD EPYC).", "r²SCAN relaxation in a fixed cell, 23 runs (88 atoms, 8 k-points, spin-polarised): from 4.0 min (4 steps) to 74 min (39 steps) on 16 vCPUs, summing to 8.0 h.", "r²SCAN relaxation in a fixed cell, with its SCF unconverged, 5 runs (88 atoms, 8 k-points, spin-polarised): 26 to 78 min each on 16 vCPUs, summing to 4.5 h.", "r²SCAN relaxation in a fixed cell, unfinished, 5 runs (88 atoms, 8 k-points, spin-polarised): 5.0 h each on 32 vCPUs, summing to 25 h.", "r²SCAN single point, 8 runs (88 atoms, 8 k-points, spin-polarised): 4.7 to 24 min each on 16 vCPUs, summing to 96 min.", "r²SCAN single point, 4 runs (88 atoms, 96 k-points, spin-polarised): 48 to 79 min each on 32 vCPUs, summing to 4.2 h.", "r²SCAN single point (22 atoms, 32 k-points, spin-polarised): 7.7 min on 4 vCPUs (Intel Xeon).", "r²SCAN single point (22 atoms, 384 k-points, spin-polarised): 14 min on 16 vCPUs (Intel Xeon).", "Together these used 1166 vCPU-hours.", "Its runs, timed or not, include those on the perfect crystal."]}}